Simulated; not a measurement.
{"formula": "ZrFeRh4Zn2", "space_group": "P4/mmm", "property": "magnetocrystalline anisotropy and orbital moments", "method": {"name": "r²SCAN with spin–orbit coupling, in the projected form, by second variation, summed by tetrahedra", "program": "dft", "known_error": "On 20 ferromagnetic metals in our tests, given their measured structures and orders, it had the measured easy direction for 16 and the anisotropy constant within a factor of two for 10, but another order can reverse its sign. r²SCAN has no unique form for spins that can tilt. On 60 random magnets with small cells, in the DFT code but with smearing, older PAW data and coarser k-meshes, the spin–orbit part in its multicollinear form, which we trust less, differed from the projected form's by a median of 21%, and had the other sign for 6. In the projected form, second variation came within 10% of self-consistent runs for 56 of the 58 of those that had both."}, "notes": ["The anisotropy is for 0 K, and includes the dipolar energy. We haven't tested the orbital moments against measurements.", "The remaining notes are on the crystal's structure and ground state.", "r²SCAN can give a metal moments that are too large, or that the real one lacks, and can choose the wrong order."], "structure": {"cell": {"a": 4.308, "c": 6.153}, "sites": [["Zr", "1a", 0, 0, 0], ["Fe", "1d", 0.5, 0.5, 0.5], ["Rh", "4i", 0, 0.5, 0.2635], ["Zn", "1b", 0, 0, 0.5], ["Zn", "1c", 0.5, 0.5, 0]], "relaxed_in": "r²SCAN", "starting_structure": "a calculated one from the Open Quantum Materials Database"}, "values": {"anisotropy_constant_MJ_per_m3": -0.46, "anisotropy_energy_meV_per_magnetic_atom": -0.33, "easy_plane_at_right_angles_to": "c", "direction_is_clear_of_the_k_point_error": true, "field_that_turns_it_out_of_the_plane_T": 2.6, "spin_magnetisation_T": 0.44, "orbital_moments_μB": {"spins along c": {"Zr": -0.001, "Fe": 0.058, "Rh": 0.02}, "spins along a": {"Zr": -0.004, "Fe": 0.061, "Rh": 0.018}}}, "ground_state": {"method": "r²SCAN", "program": "dft", "energy_above_hull_meV_per_atom": 0, "magnetic_order": "ferromagnetic"}, "notes_on_the_results": {"notes": ["Spin–orbit coupling is added to the collinear state by second variation. In r²SCAN the spin moments within atomic spheres are Zr −0.10, Fe 3.42, Rh 0.35 μB. The magnetic atoms are taken to be those of Fe.", "The spins lie in the plane at right angles to c. Along c they cost 0.327 meV per magnetic atom more, so K = −0.46 MJ/m³, to within about 0.01 from the k-points and how they are summed.", "In meV per magnetic atom, the energy along a less that along c is made of −0.307 from spin–orbit coupling in second variation with smearing, +0.000 from removing the smearing and −0.020 from the dipolar fields between the atoms (without a sample's shape). Half the change in each element's spin–orbit energy is Zr −0.012, Fe −0.056, Rh −0.228, Zn −0.007. That splits what two elements cause together equally between them, and would add up to the first part if second order were exact.", "Orbital moments are means over a site's atoms, projected on orthogonalised (Löwdin) atomic orbitals, in second variation, and positive where parallel to the atom's spin.", "As a magnet it has no easy axis, and so no magnetic hardness.", "The dipolar part is summed over the spin density of the run without spin–orbit coupling. It leaves out each atom's field on itself, taking an atom to be all the points that lie nearest to it. With touching spheres as the atoms, it would be −0.019 meV per magnetic atom, in place of −0.020.", "In its projected form, r²SCAN sees the spin density only along the direction that is being tested, so a tilt of the spins away from that direction has no exchange field.", "The finest k-mesh has 3,456 points. The directions' energies are summed on it by tetrahedra, which have no smearing but converge more slowly with the k-mesh. The density, the spin and orbital moments and the elements' shares have a Gaussian smearing of 0.1 eV. The PAW data and the cutoff, of 561 eV, are the defaults of the DFT code."]}, "run_times": {"this_property": ["r²SCAN single point (8 atoms, 432 k-points, spin-polarised): 20 s on 4 vCPUs (Intel Xeon).", "NumPy and SciPy, dipolar sum over the spin density: 4 s on 4 vCPUs (Intel Xeon).", "r²SCAN single point with force-theorem magnetic anisotropy, continued from the converged state (8 atoms, 432 k-points, 3,456-point k-mesh for the non-self-consistent bands, spin-polarised): 3.4 min on 4 vCPUs (Intel Xeon).", "Together these used 15 vCPU-minutes."]}}